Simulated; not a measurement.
{"formula": "LaRh2Al5", "space_group": "Immm", "property": "relaxed structure and formation energy", "method": {"name": "r²SCAN", "program": "dft", "known_error": "On alloys and other crystals with few anions or none in our tests, it missed measured formation enthalpies by 0.05 eV per atom and volumes by 1.5% on average. Its competing phases and elements may have used any of our builds. Put on one zero, their energies agreed within 0.13 meV per atom in nine of ten, but about one magnetic run in fifty ended in another state."}, "notes": ["A learned potential took the relaxation's first steps, and DFT finished it. No distortion of lower symmetry was looked for, except any that an order of spins or orbitals brings, so the crystal may be unstable against one.", "The hull is built from a list of measured and predicted phases of these elements, in the same method. Most of those were relaxed by a learned potential and then loosely by DFT, which in a few left the potential's cell as it was.", "In our tests the cohesive energies of 22 transition metals missed by 0.4 eV per atom on average, and a compound carries its elements' errors in proportion.", "The states at the Fermi level are averaged over about 0.1 eV.", "A label such as Al1 counts that element's sites, in the structure's order.", "The formation energy is relative to double hcp La, fcc Rh and fcc Al.", "Our list of phases has no other structure of this formula, so none was compared."], "values": {"formation_energy_eV_per_atom": -0.834, "energy_above_hull_meV_per_atom": 40, "cohesive_energy_eV_per_atom": 4.93, "band_gap_eV": 0.0, "states_at_fermi_level_per_eV_per_atom": 0.42, "unenhanced_sommerfeld_coefficient_mJ_per_K2_per_mol_of_atoms": 0.98, "density_g_per_cm3": 5.45, "volume_Å3_per_atom": 18.27, "magnetic_order": "none", "dimensions_of_bonding": 3, "is_polar": false, "nearest_neighbours_Å": {"Rh–Al": 2.35, "La–Rh": 3.3}, "neighbours": {"La": "4 Rh at 3.30 Å, 14 Al (8 at 3.42, 2 at 3.61 and 4 at 3.64 Å) and 2 La at 4.10 Å", "Rh": "7 Al (1 at 2.35, 2 at 2.47 and 4 at 2.58 Å) and 2 La at 3.30 Å", "Al1": "2 Rh at 2.35 Å (180° apart), 8 Al at 2.91 Å and 2 La at 3.61 Å", "Al2": "3 Rh (1 at 2.47 and 2 at 2.58 Å), 6 Al at 2.72 to 3.13 Å and 3 La (2 at 3.42 and 1 at 3.64 Å)"}, "lowest_mixture_of_other_formulas": [{"formula": "La2Rh3Al9", "space_group": "Cmcm", "share_of_atoms": 0.875, "formation_energy_eV_per_atom": -0.833, "structure_is_from": "the Materials Project"}, {"formula": "RhAl", "space_group": "Pm-3m", "share_of_atoms": 0.125, "formation_energy_eV_per_atom": -1.167, "structure_is_from": "the Materials Project"}], "energy_above_that_mixture_meV_per_atom": 40}, "structure": {"cell": {"a": 4.097, "b": 7.223, "c": 9.879}, "sites": [["La", "2a", 0, 0, 0], ["Rh", "4j", 0.5, 0, 0.2618], ["Al", "2d", 0.5, 0, 0.5], ["Al", "8l", 0, 0.188, 0.3418]], "relaxed_in": "r²SCAN", "before_relaxation": {"source": "a calculated one from the Alexandria database", "space_group": "Immm", "cell": {"a": 4.11, "b": 7.283, "c": 9.869}, "sites": [["La", "2a", 0, 0, 0], ["Rh", "4j", 0.5, 0, 0.26], ["Al", "2d", 0.5, 0, 0.5], ["Al", "8l", 0, 0.1886, 0.343]]}}, "notes_on_the_results": {"notes": ["No lower state came from starting with parallel or opposed spins."]}, "run_times": {"relaxation_and_ground_state": ["The learned potential PET-MAD, first guess at the structure, which DFT may not use (8 atoms): 12 s on 4 vCPUs (Intel Xeon).", "r²SCAN single point, 7 runs (8 atoms): from 8 s (288 k-points, light settings) to 18 s (288 k-points, spin-polarised, light settings) on 4 vCPUs (AMD EPYC), summing to 86 s.", "r²SCAN single point, 4 runs (16 atoms, 144 k-points, spin-polarised, light settings): 7 to 10 s each on 16 vCPUs (AMD EPYC), summing to 36 s.", "r²SCAN relaxation (8 atoms, 288 k-points, 5 steps): 8 s on 16 vCPUs (AMD EPYC).", "r²SCAN single point with band energies (8 atoms, 288 k-points, bands at 244 k-points): 9 s on 16 vCPUs (AMD EPYC).", "Together these used 21 vCPU-minutes."]}}